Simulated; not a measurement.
{"formula": "LaCuOTe", "space_group": "P4/nmm", "property": "relaxed structure and ground state", "method": {"name": "PBE0", "program": "dft", "in_general": "The crystal is relaxed with density functional theory in a plane-wave PAW code, using PBE0, a hybrid functional with a quarter of exact exchange, with spin. DFT starts from a learned potential's guess (PET-MAD or PET-OMat) where that lies near the starting structure, and from the starting structure too where the guess goes far. A few collinear magnetic orders are tried wherever a moment survives, and the relaxation keeps the starting symmetry unless such an order lowers it. All this is at 0 K, for perfectly ordered crystals, without zero-point energy, spin–orbit coupling, a Hubbard U or long-range dispersion forces. Here r²SCAN relaxes each crystal first and searches its magnetic orders. PBE0 then relaxes it again on a coarser k-mesh, and its energy is corrected to the usual mesh by the change that r²SCAN shows between the two. In HSE06, where we tested it, that leaves an error of about 2 meV per atom in an insulator, and up to 20 in a metal. Where both functionals give a crystal no moments and a gap of over 0.15 eV, and r²SCAN shows that the coarser mesh displaces its structure, that is corrected in the same way.", "caveats": ["PBE0 is meant for wide gaps. In our tests, those that it put under 5 eV were 0.5 eV too wide on average, though ZnO's and AgCl's were a little too narrow.", "Spin–orbit coupling, which is left out, may narrow this gap. In our tests on 257 tellurides, pooled over methods from PBE and r²SCAN to hybrids and G₀W₀, it took 0.2 eV off the gap in the median, and up to 0.6."]}, "structure": {"origin_choice": 2, "cell": {"a": 4.175, "c": 9.423}, "sites": [["La", "2c", 0.25, 0.25, 0.3756], ["Cu", "2a", 0.75, 0.25, 0], ["O", "2b", 0.75, 0.25, 0.5], ["Te", "2c", 0.25, 0.25, 0.8242]], "relaxed_in": "PBE0", "starting_structure": "a calculated one from the Materials Project", "before_relaxation": {"space_group": "P4/nmm", "origin_choice": 2, "cell": {"a": 4.183, "c": 9.385}, "sites": [["La", "2c", 0.25, 0.25, 0.3737], ["Cu", "2a", 0.75, 0.25, 0], ["O", "2b", 0.75, 0.25, 0.5], ["Te", "2c", 0.25, 0.25, 0.8244]]}}, "values": {"volume_Å3_per_atom": 20.53, "density_g_per_cm3": 7.0, "formation_energy_eV_per_atom": -2.109, "band_gap_eV": 2.95, "least_direct_gap_eV": 2.95, "magnetic_order": "none"}, "notes_on_the_results": {"notes": ["Relaxed LaCuOTe: space group P4/nmm, 8 atoms in the primitive cell, 20.53 Å³ per atom, 7.00 g/cm³", "Neighbours: La has 4 O at 2.39 Å and 4 Te at 3.50 Å [LaO₄Te₄ square antiprism; 1 more Te at 4.23 Å]. Cu has 4 Te at 2.66 Å and 4 Cu at 2.95 Å [CuTe₄ tetrahedron, angles 103 to 113°]. O has 4 La at 2.39 Å. Te has 4 Cu at 2.66 Å and 4 La at 3.50 Å. The shortest La–La distance is 3.77 Å.", "Formation energy: −2.109 eV per atom, from double hcp La (space group P6_3/mmc), fcc Cu (space group Fm-3m), O₂ molecules and trigonal Te (space group P3_121).", "Magnetism: no moments.", "r²SCAN had relaxed the crystal to 20.46 Å³ per atom.", "Band gap (PBE0): 2.95 eV, direct, at Γ. Spin–orbit coupling, which is left out, may narrow this gap. In our tests on 257 tellurides, pooled over methods from PBE and r²SCAN to hybrids and G₀W₀, it took 0.2 eV off the gap in the median, and up to 0.6. On this structure r²SCAN's gap is 1.55 eV, and direct. PBE0 is meant for wide gaps. In our tests, those that it put under 5 eV were 0.5 eV too wide on average, though ZnO's and AgCl's were a little too narrow."]}, "run_times": {"this_calculation": ["r²SCAN single point, 4 runs (8 atoms): from 4 s (36 k-points) to 14 s (256 k-points) on 4 vCPUs (AMD EPYC), summing to 35 s.", "r²SCAN relaxation (8 atoms, 64 k-points, 6 steps): 10 s on 4 vCPUs (AMD EPYC).", "PBE0 relaxation (8 atoms, 36 k-points, 5 steps): 29 s on 16 vCPUs (AMD EPYC).", "r²SCAN single point with band energies, 2 runs (8 atoms, 64 k-points): 4 s (bands at 3 k-points) and 7 s (bands at 58 k-points) on 4 vCPUs (AMD EPYC).", "PBE0 single point with band energies (8 atoms, 64 k-points, bands at 2 k-points): 29 s on 16 vCPUs (Intel Xeon).", "Together these used 19 vCPU-minutes."]}}